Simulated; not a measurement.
{"formula": "AgGaO2", "space_group": "R-3m", "property": "point defect", "of": {"defect": "F on O's site"}, "method": {"name": "HSE06 supercell at one k-point, with the atoms relaxed from where r²SCAN left them after a search in PBEsol, and corrected for its size, with r²SCAN's changes of energy in a larger supercell of 140 atoms", "program": "VASP 6.6.1, with our DFT code for the band gap and the permittivities, and pydefect 0.10.1 for the correction", "known_error": "Twenty donors' levels were 0.13 eV from measured ones on average, but the eight deeper than 0.1 eV were 0.3 off and the worst 1.2; those tests had no larger supercell and no relaxation in the hybrid."}, "notes": ["Charges from +1 to −1 were calculated, in a supercell of 72 atoms whose images lie 9.7 Å apart. There, at one mean-value k-point, away from Γ, VASP relaxed ten defect structures with PBEsol, and then, with r²SCAN, the best at each charge that the defect held. A relaxation stops, often at its first step in the second functional, once it is predicted to gain under 4 meV more in the first or 8 meV in the second, and that gain is counted. One that runs out of steps may have up to 50 meV left. The size correction (after Kumagai and Oba) uses a static permittivity of 8.3 to 11.8 by axis.", "Only the nearest neighbours are listed, so longer bonds may be left out.", "A shallow level's depth isn't the hybrid's own, since the model takes its mass and permittivity from the study in r²SCAN.", "The remaining notes are on the crystal's structure and ground state.", "r²SCAN puts Cu's and Ag's filled d levels too high, so such a compound's gap is typically 0.8 to 1.5 eV too narrow, and can close."], "caution": "Some of these results are doubtful; see the notes after them.", "structure": {"cell": {"a": 2.984, "c": 18.626}, "sites": [["Ag", "3a", 0, 0, 0], ["Ga", "3b", 0, 0, 0.5], ["O", "6c", 0, 0, 0.1128]], "relaxed_in": "r²SCAN", "starting_structure": "a calculated one from the Open Quantum Materials Database"}, "values": {"host_band_gap_eV": 2.02, "stable_charges": [1, 0], "further_charges_may_be_stable": true, "transition_levels": [{"charges": "+1/0", "above_valence_band_eV": 1.98, "below_conduction_band_eV": 0.04, "kind": "shallow donor"}]}, "ground_state": {"method": "r²SCAN", "program": "our DFT code", "energy_above_hull_meV_per_atom": 0, "magnetic_order": "none"}, "notes_on_the_results": {"notes": ["VASP then relaxed the perfect cell and two of the defect's structures in HSE06, on the same lattice. The perfect cell's atoms hardly moved. The valence-band top is the perfect cell's highest level, moved by r²SCAN's step from its k-point to the true top, and the gap of 2.0 eV is HSE06's by our DFT code.", "With r²SCAN, VASP also relaxed the states that are stable or nearly so in a larger supercell, of 140 atoms whose images lie 12.9 Å apart, and corrected them likewise. That changed their energies by 0.00 eV at +1. HSE06 wasn't run in that cell, and its energies at those charges are given the same changes.", "As the Fermi level rises through the gap, the defect's charge goes from +1 to 0. (+1/0) is shallow: no deeper state of its electron was found, and a hydrogen-like model with a calculated band mass of 0.36 free-electron masses binds it by roughly 0.044 eV. No negative state was found to be stable in the gap.", "Counting from the valence-band top, the study from r²SCAN's energies, in the same gap, has (+1/0) shallow, about 0.044 eV from the conduction-band bottom by a hydrogen-like model.", "At a charge of +1, it has 1 Ag at 2.15 Å and 3 Ga at 2.16 Å, where O had 3 Ga at 1.99 Å and 1 Ag at 2.10 Å.", "The defect's own relaxation in HSE06 gained 0.01 eV at +1 and 0.04 eV at 0.", "At a charge of −1 the extra electrons spread widely from each of the search's usual starting structures that settled in PBEsol, whose conduction band lies too low. So four distorted starting structures were relaxed again at a k-point where that band lies 0.61 eV higher. None gave a settled structure with those electrons localised in the gap. A DX centre isn't ruled out."]}, "run_times": {"this_property": ["Our DFT code, r²SCAN single point (4 atoms, 256 k-points): 5 s on 4 vCPUs (AMD EPYC).", "Our DFT code, HSE06 single point with band energies (4 atoms, 432 k-points, bands at 1 k-point): 19 s on 16 vCPUs (AMD EPYC).", "Our DFT code, r²SCAN single point with band energies (4 atoms, 400 k-points, bands at 4 k-points): 6 s on 4 vCPUs (AMD EPYC).", "Our DFT code, r²SCAN DFPT Γ-point phonons, permittivity and Born charges with their ground state (4 atoms, 432 k-points, further k-points of its own for the field's response): 28 s on 4 vCPUs (AMD EPYC).", "pydefect, finite-size charge corrections, 11 runs: 2 s each on 4 vCPUs (Intel Xeon), summing to 22 s.", "Its runs, timed or not, include those on the perfect crystal, and the semilocal search for the defect's structures."]}}